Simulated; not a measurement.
{"formula": "HgSe", "space_group": "P3_221", "property": "core-level binding energy in X-ray photoemission", "of": {"line": "Se 3d5/2"}, "method": {"name": "HSE06 without the valence electrons' spin–orbit coupling, with a core electron taken out of one atom in a supercell of 54 atoms, and the valence electrons relaxed (ΔSCF)", "program": "dft", "known_error": "In our tests without moments, this calculation in HSE06 put 15 measured lines of elements past Ti too low by 0.4 to 2.8 eV, so only differences between one element's crystals should be set against measurements."}, "notes": ["The hole leaves the supercell charged. The DFT code adds 0.18 eV for its periodic images, with the electrons' permittivity of 9.3 to 11.8 that it gives in r²SCAN.", "Counted from the valence band's top, an energy tells as much of that top as of the atom's charge, and a spectrum that is counted from the Fermi level would lie higher.", "The energies are the calculation's own, with no measured line to set their scale. In the supercell, the DFT code's search for a lower state of the electrons was off. Satellites, vibrations and surfaces are left out.", "The remaining notes are on the crystal's structure and ground state.", "Without spin–orbit coupling, a narrow gap in r²SCAN+rVV10 of a compound of Sb, Te, Hg or Tl can be too wide as well as too narrow."], "values": {"binding_energy_from_the_valence_band_top_eV": 52.55, "counted_from": "the valence band's top"}, "structure": {"cell": {"a": 4.299, "c": 9.793}, "sites": [["Hg", "3a", 0.3041, 0, "2/3"], ["Se", "3b", 0.4857, 0, "1/6"]], "relaxed_in": "r²SCAN+rVV10", "starting_structure": "a calculated one from the Materials Project"}, "ground_state": {"method": "r²SCAN+rVV10", "program": "dft", "energy_above_hull_meV_per_atom": 0, "magnetic_order": "none"}, "notes_on_the_results": {"notes": ["The same calculation in plain r²SCAN gives 53.79 eV. Part of that difference is the core's own, and alike in all of the element's crystals."]}, "run_times": {"this_property": ["HSE06 single point (6 atoms, 81 k-points): 21 s on 16 vCPUs (AMD EPYC).", "r²SCAN DFPT permittivity and Born charges with their ground state (6 atoms, 243 k-points, further k-points of its own for the field's response): 16 s on 16 vCPUs (AMD EPYC).", "pydefect, image-charge correction: 2 s on 4 vCPUs (AMD EPYC).", "HSE06 ΔSCF core-level binding energy from a ground state and a spin-polarised core-hole run (54 atoms, 9 k-points): 54 min on 32 vCPUs (Intel Xeon).", "r²SCAN+rVV10 single point (6 atoms, 81 k-points): 8 s on 4 vCPUs (AMD EPYC).", "r²SCAN single point (6 atoms, 81 k-points): 6 s on 4 vCPUs (AMD EPYC).", "r²SCAN ΔSCF core-level binding energy from a ground state and a spin-polarised core-hole run (54 atoms, 9 k-points): 2.4 min on 16 vCPUs (AMD EPYC).", "Together these used 30 vCPU-hours."]}}